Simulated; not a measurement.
{"formula": "ZrTiBr6", "space_group": "P-1", "property": "orbital make-up of the electronic states", "method": {"name": "r²SCAN+U+rVV10 (U = 1.4 eV on Ti), with Löwdin's projections of the states", "program": "our DFT code", "known_error": "In our tests on eleven compounds of Cr to Ni, VASP's U, which acts on other orbitals than our DFT code's, gave the d states 1 to 9 points more of the valence edge, in one made the lowest empty state another band's, and moved the d states' centre up by up to 0.4 eV and the anion's p down by up to 0.6 in the five where those were compared, while another choice of orbitals often changes a share by 10 to 60% of itself."}, "notes": ["Our DFT code projects the states on free atoms' orbitals, made orthogonal by Löwdin's method, and our own script averages over energy, so counts and shares are approximate.", "A shell's centre is the mean energy of the middle 80% of its filled states, over all its element's atoms, and its marks are the means around their 10% and 90% points. Its count includes its share of the bonds, so a formally empty shell has one too.", "Energies are from the valence-band top, and states are counted down to −17 eV. A shell may have gaps between its marks, so its centre is a mean and needn't be a level. Weight in a distant band can pull a mark far out, and the centre too.", "The U lowers the filled states of the shell that it acts on and raises the empty ones, so these figures depend on its size.", "The shares of the highest filled and the lowest empty state are means over any states that are degenerate with them. Those within 0.3 eV can differ, since a flatter band nearby can outweigh that state.", "The rest of the states lies in shells that aren't named, such as most elements' outer s, or in no orbital, as between the atoms. Most metals' empty p shells aren't projected on, so their neighbours' counts and shares take in part of that weight.", "These states are calculated without spin–orbit coupling, which would split Br 4p.", "The remaining notes are on the crystal's structure and ground state.", "The crystal's structure is within 0.1 Å of space group C2/m.", "In our tests on five chlorides and bromides, the gap in r²SCAN with a U was up to 1.5 eV too narrow.", "r²SCAN+U+rVV10 can choose the wrong magnetic order, or give one to a crystal that really has none.", "With a U, an order of the d orbitals can distort a crystal far more than it really does."], "caution": "The crystal's structure or ground state is in some doubt; see the notes after the results.", "values": {"filled_shells": {"Zr 4d": {"electrons_per_atom": 2.6, "centre_eV": null, "lower_mark_eV": null, "upper_mark_eV": -1.9}, "Ti 3d": {"electrons_per_atom": 2.6, "centre_eV": -1.49, "lower_mark_eV": -5.1, "upper_mark_eV": 0.0}, "Br 4p": {"electrons_per_atom": 5.3, "centre_eV": -3.22, "lower_mark_eV": -4.6, "upper_mark_eV": -2.0}}, "shares_within_0.3_eV_of_the_valence_band_top_percent": {"Ti 3d": 74, "Br 4p": 17, "Zr 4d": 8, "the rest": 1}, "shares_within_0.3_eV_of_the_conduction_band_bottom_percent": {"Zr 4d": 65, "Br 4p": 19, "Ti 3d": 14, "the rest": 3}, "shares_of_the_highest_filled_state_percent": {"Ti 3d": 81, "Br 4p": 17, "Zr 4d": 1, "the rest": 1}, "shares_of_the_lowest_empty_state_percent": {"Zr 4d": 65, "Br 4p": 18, "Ti 3d": 13, "the rest": 3}}, "structure": {"cell": {"a": 6.633, "b": 9.222, "c": 9.238, "alpha": 76.96, "beta": 68.97, "gamma": 68.97}, "sites": [["Zr", "2i", 0.2446, 0.7516, 0.7486], ["Ti", "1a", 0, 0, 0], ["Ti", "1h", 0.5, 0.5, 0.5], ["Br", "2i", 0.0344, 0.9661, 0.2873], ["Br", "2i", 0.0356, 0.2849, 0.9671], ["Br", "2i", 0.0514, 0.6267, 0.6269], ["Br", "2i", 0.4436, 0.874, 0.8722], ["Br", "2i", 0.4689, 0.2138, 0.5337], ["Br", "2i", 0.4702, 0.5323, 0.214]], "relaxed_in": "r²SCAN+U+rVV10 (U = 1.4 eV on Ti)", "starting_structure": "a calculated one from the Open Quantum Materials Database"}, "ground_state": {"method": "r²SCAN+U+rVV10", "program": "our DFT code", "energy_above_hull_meV_per_atom": 0, "magnetic_order": "ferrimagnetic"}, "notes_on_the_results": {"notes": ["Part of Zr 4d lies far down, among the s bands, which pull its lower mark down to −11.0 eV, and can pull its centre too, which comes out at −4.16 eV, so neither is given as a value.", "The remaining notes are on the crystal's structure and ground state.", "The crystal's relaxation began in space group P-31m with 8 atoms in the primitive cell, and didn't keep that symmetry.", "Its opposed Ti moments are equal, as in an antiferromagnet, and it counts as ferrimagnetic only because no symmetry relates their sites.", "The electrons with a U may settle in several states, and this is the lowest that a search found in this cell."]}, "run_times": {"this_property": ["Our DFT code, r²SCAN+U+rVV10 single point with density of states (16 atoms, 45 k-points, 490-point k-mesh for the density of states, spin-polarised): 96 s on 16 vCPUs (AMD EPYC)."]}}